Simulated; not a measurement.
{"formula": "MnFeGe", "space_group": "Pmmn", "property": "magnetic ground state among collinear orders", "method": {"name": "r²SCAN", "program": "dft", "known_error": "On metals of V to Ni other than oxides and halides in our tests, it told rightly whether a magnet has a net moment or is an antiferromagnet in 82 of 96, made strong magnets' net moments 14% too large on average, and gave moments to 13 of 22 that have no magnetic order. Its competing phases and elements may have used any of our builds. Put on one zero, their energies agreed within 0.13 meV per atom in nine of ten, but about one magnetic run in fifty ended in another state."}, "notes": ["The moments are spins alone, and a site's is that within a sphere whose radius is about 0.4 of its atom's shortest bond.", "Plain r²SCAN's moments in the antiferromagnetic metals that we tested were about right where the measured ones are large, but 1 to 2 μB too high where those are about 2 μB or less. Plain r²SCAN also gives moments, small or large, to many metals that have no magnetic order.", "r²SCAN's large moments on Mn made several metals' volumes over 5% too large in our tests."], "caution": "Some of these results are doubtful; see the notes after them.", "structure": {"origin_choice": 2, "cell": {"a": 3.089, "b": 4.027, "c": 6.647}, "sites": [["Mn", "2a", 0.25, 0.25, 0.1437], ["Fe", "2b", 0.25, 0.75, 0.5272], ["Ge", "2a", 0.25, 0.25, 0.7616]], "relaxed_in": "r²SCAN", "starting_structure": "a calculated one from the Alexandria database"}, "values": {"magnetic_order": "antiferromagnetic", "kind_of_order_is_decided_in_this_method": true, "net_moment_μB_per_formula_unit": 0.0, "site_moments_μB": {"Mn": [3.59, -3.59], "Fe": [2.61, -2.61], "Ge": [0.07, -0.07]}, "list_of_orders": [{"order": "the ground state's order (spins opposed in none of the Fe–Fe pairs at 2.51 Å, none of the Fe–Mn pairs at 2.73 Å, 2/3 of the Mn–Mn pairs at 3.13 Å and all of the Fe–Mn pairs at 4.55 Å)", "energy_meV_per_magnetic_atom": -3.6}, {"order": "parallel spins", "energy_meV_per_magnetic_atom": 0}, {"order": "spins opposed in none of the Fe–Fe pairs at 2.51 Å, half of the Fe–Mn pairs at 2.73 Å, 2/3 of the Mn–Mn pairs at 3.13 Å and half of the Fe–Mn pairs at 4.55 Å", "energy_meV_per_magnetic_atom": 70}, {"order": "Fe opposed to Mn (spins opposed in none of the Fe–Fe pairs at 2.51 Å, all of the Fe–Mn pairs at 2.73 Å, none of the Mn–Mn pairs at 3.13 Å and all of the Fe–Mn pairs at 4.55 Å)", "energy_meV_per_magnetic_atom": 163}, {"order": "spins opposed in all of the Fe–Fe pairs at 2.51 Å, none of the Fe–Mn pairs at 2.73 Å, 2/3 of the Mn–Mn pairs at 3.13 Å and all of the Fe–Mn pairs at 4.55 Å", "energy_meV_per_magnetic_atom": 210}]}, "ground_state": {"method": "r²SCAN", "program": "dft", "energy_above_hull_meV_per_atom": 0}, "notes_on_the_results": {"notes": ["By their coarse meshes of k-points, the list's energies can be several meV off.", "Spins are parallel out to 3.09 Å, and opposed in all of the Mn–Mn pairs at 3.18 Å and in none of the Fe–Mn pairs at 3.25 Å. The spins form (001) layers 1.9 to 2.4 Å apart, three up and three down.", "This is the lowest state found from 20 collinear starts. The list's distances and energies, per Mn or Fe atom, are from rougher runs with fewer k-points, on the structure relaxed from parallel spins. With the two compared states relaxed and with the full k-points, this state lies 29 meV per Mn or Fe atom below parallel spins. The list leaves out further states, from +112 up.", "This order ends lower than in the list, after a relaxation that strains the crystal by up to 3.7% and shifts atoms by up to 0.06 Å."]}}